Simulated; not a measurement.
{"film": "amorphous In–Ga oxide (In:Ga = 3:1)", "defect": "two H in an oxygen vacancy", "method": "Plane-wave PAW DFT in VASP 6.6.1, with the potentials In_d, Ga_d_GW, Zn, O and H, at 450 eV, in a periodic amorphous cell of about 72 metal atoms, made self-consistent at the one k-point (¼, ¼, ¼). Each run begins with a rough one in PBEsol, which in a charged cell gives a BRMIX warning, as it starts from neutral atoms. Every run is a single point at a structure that r²SCAN relaxed in our DFT code, in a cell that a learned potential had quenched. A defect's structure is a minimum from a search about one site. It needn't be the lowest there, nor its charge the stable one. The cell has one defect for about 100 O, and a uniform background cancels any charge. Its O are matched to the perfect film's by the least movement, which also names any vacant site, and a distance from the defect is from the nearest of that site and its H. r²SCAN and LAK are meta-GGAs, and HSE06 is a screened hybrid. A quadrupole coupling, as NMR sees it, is C_Q = eQV_zz/h, where V_zz is the largest principal value in size of the electric field gradient at the nucleus, with the atoms at rest and no spin. η is that tensor's asymmetry, from 0 to 1, and near 1 the sign of C_Q means little. Q is 2.85783 for ²H, −25.58 for ¹⁷O, 772 for ¹¹⁵In, 107 for ⁷¹Ga and 122 for ⁶⁷Zn, in mb (Pyykkö, Mol. Phys. 116, 1328, 2018), the last good to 8%. The cores are frozen, so their polarisation is left out. The atoms described are any H, any hydroxyl's O, the nearest metal to any H on metal and, where electrons are trapped, the nearby metal or pair of metals whose spheres gain most s electrons in r²SCAN. Beside an H, those must also match the metals that hold the electrons in our DFT code. If that leaves no O or no metal, the most changed one is added, which is that within 4 Å whose 1s level the defect moves most, up or down. In, Ga and Zn count as bonded to O within 2.65, 2.35 and 2.5 Å, and to H within 2.45, 2.2 and 2.25, and H to O within 1.3.", "film's_making": "The film is modelled by 8 cubic, periodic and stoichiometric cells of 180 atoms, with no surface and no hydrogen of their own. A learned potential cooled each from a melt, at 10 K/ps from 1,900 to 700 K, at no pressure. r²SCAN relaxed the cells to zero pressure, though a cube keeps a shear stress of about 1 GPa, and aged them: it put a vacancy (neutral, and +2) or a proton at each O, or a hydride beside each metal atom, relaxed, undid that and relaxed again, and kept any form that was over 0.04 eV lower with no O–O or metal–metal bond. A wider search can still find lower ones. A sputtered or ALD film isn't made so, and its structure may differ.", "known_errors": "Against PySCF's r²SCAN with all electrons in 11 small molecules, the gradients at In, Ga and Zn were on average 10 to 12% too small with the usual potentials, and 2 to 4% with semicore ones, which free the next s and p shells. With either they were about 4% too small at O, and 3% too large at H. In four cells of amorphous InGaZnO₄, semicore potentials raised In's by 10%, Ga's by 9% and Zn's by 4%. No value here is corrected for that. In five defects' cells with the usual potentials, a cutoff of 600 eV or four k-points moved an element's in r²SCAN by under 1% on average. No larger cell was tried, and no second code has repeated a film.", "lab_check": "Against seven measured couplings of Zn, Ga and O in crystalline oxides and hydroxides, r²SCAN's median miss was 20%, which misses our bar of 15%, LAK's 20% and HSE06's 18%. r²SCAN's were 20 to 26% too small at three Ga, 43% at the one Zn, and up to 17% too large at three O. With semicore potentials, which we tried afterwards, its median miss was 18%. We found none at In or H, or in a film.", "series": "Quadrupole couplings: pairs of H in oxygen vacancies in amorphous In–Ga oxide (In:Ga = 3:1)", "cell": {"name": "cell 4, site 170", "atoms_with_no_defect": "In54 Ga18 O108", "side_Å": 13.26, "film's_density_g/cm³": 6.51}, "charge": "+2", "hydrogen_is": "one H on metal and a hydroxyl", "metals_about_the_vacant_site_in_the_perfect_film": "In3", "atoms_within_4_Å_of_the_defect_or_described_below,_by_their_numbers_in_this_cell,_xyz_in_Å": "the vacant site: 0.15 0.10 -0.04; H 179: 0.00 0.00 0.00; H 180: 2.89 -2.79 -1.08; O 151: 3.43 -2.01 -1.32; In 12: 1.47 -0.82 -0.83; O 170: 1.35 -2.68 0.05; In 23: -0.99 -0.93 1.47; In 20: -1.44 1.58 -0.70; In 49: 4.28 -1.41 0.58; Ga 70: 5.16 -2.85 -2.33; O 134: 4.32 -4.74 -2.03; O 121: -2.56 0.28 0.57; O 98: 2.59 -0.09 1.02; O 114: -1.77 -0.06 -2.08; O 100: 5.71 -3.14 -0.47; O 128: -0.40 0.71 2.80; O 76: 0.20 2.57 -1.61; O 103: 3.90 -2.77 -3.84; In 21: 4.60 -4.89 0.11; O 73: 1.10 -4.79 -2.47; O 117: -1.75 -2.49 0.08; O 160: 2.15 0.42 -2.31; O 112: 0.54 -2.03 -2.87; O 178: 3.73 -2.92 1.87; O 133: 2.68 -5.23 0.90; In 24: -0.12 -3.74 -0.81; In 44: 2.86 -4.81 -3.63; O 102: 0.58 -1.90 2.59; O 93: -0.87 3.09 0.88; In 5: 2.38 -1.23 -3.96; In 1: 1.66 -3.72 1.99; In 2: -3.08 -1.31 -1.10; In 19: 1.76 -0.26 3.26; In 42: 3.40 1.82 0.53; In 0: 0.29 2.77 2.62; O 77: 1.97 3.15 1.28; O 164: 6.05 -1.18 -2.53; O 81: 4.80 0.51 -0.58; In 27: 0.94 1.87 -3.45", "nuclei": [{"nucleus": "²H of atom 179", "is": "an H on metal", "neighbours_(and_how_many_O_each_metal_has)": "In at 1.88 Å (5 O), In at 2.00 Å (5 O), In at 2.25 Å (5 O); nearest O at 2.64 and 2.73 Å", "C_Q_MHz": {"r²SCAN": 0.042, "LAK": 0.043, "HSE06": 0.043}, "η": {"r²SCAN": 0.88, "LAK": 0.89, "HSE06": 0.9}}, {"nucleus": "²H of atom 180", "is": "a hydroxyl's H", "neighbours_(and_how_many_O_each_metal_has)": "nearest O at 0.979 and 1.91 Å; its O has In at 2.17 Å (6 O), Ga at 2.17 Å (6 O), In at 2.34 Å (5 O)", "C_Q_MHz": {"r²SCAN": 0.257, "LAK": 0.256, "HSE06": 0.259}, "η": {"r²SCAN": 0.03, "LAK": 0.04, "HSE06": 0.03}}, {"nucleus": "¹⁷O of atom 151", "is": "a hydroxyl's O", "neighbours_(and_how_many_O_each_metal_has)": "In at 2.17 Å (6 O), Ga at 2.17 Å (6 O), In at 2.34 Å (5 O); H at 0.979 Å", "from_the_defect_Å": 0.98, "in_the_perfect_film": "Ga at 1.93 Å (5 O), In at 2.08 Å (6 O), In at 2.14 Å (5 O)", "moved_from_there_Å": 0.13, "in_the_perfect_film_in_r²SCAN": {"C_Q_MHz": 5.8, "η": 0.28}, "C_Q_MHz": {"r²SCAN": -5.2, "LAK": -5.58, "HSE06": -5.14}, "η": {"r²SCAN": 0.14, "LAK": 0.11, "HSE06": 0.16}}, {"nucleus": "¹¹⁵In of atom 12", "is": "the nearest metal to an H on metal", "neighbours": "O at 2.05, 2.06, 2.28, 2.34 and 2.55 Å; H at 1.88 Å; nearest metal In at 3.19 Å", "from_the_defect_Å": 1.8, "in_the_perfect_film": "O at 2.06, 2.06, 2.11, 2.14 and 2.33 Å; nearest metal In at 3.08 Å", "moved_from_there_Å": 0.3, "in_the_perfect_film_in_r²SCAN": {"C_Q_MHz": 404, "η": 0.06}, "C_Q_MHz": {"r²SCAN": -313, "LAK": -313, "HSE06": -330}, "η": {"r²SCAN": 0.84, "LAK": 0.84, "HSE06": 0.82}}], "other_atoms_within_4_Å": {"columns": "the atom (and its neighbours), its distance from the defect in Å, C_Q in MHz in the perfect film in r²SCAN, the same here in r²SCAN, LAK and HSE06, and η here in r²SCAN", "rows": ["O 170 (In3) 1.91 5.51 4.90 4.55 5.14 0.23", "In 23 (5 O and 1 H, was 6 O) 2.00 -215 137 136 145 0.55", "In 20 (5 O and 1 H, was 6 O) 2.25 201 -141 -139 -150 0.91", "In 49 (6 O) 2.57 -148 195 195 206 0.34", "Ga 70 (6 O, was 5 O) 2.59 11.9 17.2 17.5 17.7 0.12", "O 134 (In3Ga) 2.60 -1.50 -1.52 -1.35 -1.67 0.41", "O 121 (In4) 2.64 -2.95 2.27 2.09 2.39 0.86", "O 98 (In4, was In3) 2.66 3.85 1.21 1.14 1.26 0.81", "O 114 (In3) 2.73 6.01 6.16 5.66 6.46 0.11", "O 100 (In3Ga) 2.91 3.77 3.22 3.02 3.36 0.84", "O 128 (In4) 2.92 3.38 3.50 3.30 3.66 0.25", "O 76 (In4) 2.92 3.04 3.42 3.15 3.59 0.29", "O 103 (In3Ga) 2.94 -2.19 -2.47 -2.37 -2.58 0.72", "In 21 (5 O, was 6 O) 2.97 -229 234 231 247 0.61", "O 73 (In4) 3.02 -1.96 -2.00 -1.84 -2.10 0.63", "O 117 (In4) 3.04 -0.85 0.21 -0.16 0.27 0.75", "O 160 (In4) 3.05 -1.93 -2.73 -2.50 -2.89 0.51", "O 112 (In4) 3.05 2.61 2.48 2.44 2.54 0.83", "O 178 (In3, was In4) 3.07 -2.03 2.82 2.55 3.07 0.93", "O 133 (In2Ga) 3.16 4.64 4.92 4.46 5.27 0.26", "In 24 (5 O) 3.16 -425 -418 -414 -442 0.57", "In 44 (6 O) 3.25 157 143 143 150 0.87", "O 102 (In4) 3.27 -1.07 -0.68 -0.74 -0.67 0.94", "O 93 (In4) 3.29 -1.89 2.16 2.03 2.24 0.72", "In 5 (6 O) 3.31 157 162 160 170 0.53", "In 1 (6 O) 3.43 245 175 174 183 0.80", "In 2 (5 O) 3.52 -260 -276 -273 -292 0.21", "In 19 (6 O) 3.69 218 -253 -253 -267 0.44", "In 42 (5 O) 3.72 182 128 127 138 0.46", "In 0 (6 O) 3.76 159 189 187 198 0.55", "O 77 (In3Ga) 3.78 2.32 2.49 2.30 2.68 0.20", "O 164 (InGa2) 3.83 5.74 5.79 5.38 6.01 0.18", "O 81 (In4) 3.84 4.56 3.91 3.62 4.14 0.48", "In 27 (5 O) 3.93 189 185 183 196 0.65"]}, "run_times": ["r²SCAN ground state, with core levels and field gradients, in VASP, 2 runs (180 to 181 atoms): 429 to 552 s each on 16 vCPUs (AMD EPYC).", "LAK ground state, with core levels and field gradients, in VASP (181 atoms): 994 s on 16 vCPUs (Intel Xeon).", "HSE06 ground state, with core levels and field gradients, in VASP (181 atoms): 3,099 s on 16 vCPUs (Intel Xeon)."]}